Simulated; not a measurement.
{"formula": "Sc2O3", "space_group": "Ia-3", "property": "point defect", "of": {"defect": "interstitial Fe"}, "method": {"name": "HSE06 supercell at one k-point, with the atoms relaxed from where r²SCAN left them after a search in PBEsol, and corrected for its size, with r²SCAN's changes of energy in a larger supercell of 160 atoms", "program": "VASP 6.6.1, with our DFT code for the band gap and the permittivities, and pydefect 0.10.1 for the correction", "known_error": "Twelve levels of V to Ni in five semiconductors, none an oxide or halide, lay 0.2 eV too near the valence band on average and up to 0.75; those tests had no larger supercell and no relaxation in the hybrid. This method failed a later check on impurities of many sorts, though it would have passed without the cases in Ge. It missed 11 of 52 measured levels, and we allowed at most a fifth. With each missed one put at a band edge, it was off by 17% of the gap on average, and a guess of mid-gap by 24%. That leaves out 54 more, which it hadn't settled or hadn't been run for. Of the 33 in hosts other than Ge it missed 2, and was off by 9%, against that guess's 24%."}, "notes": ["Only its likeliest places were calculated, so a lower one may have been missed. Only the nearest neighbours are listed, so longer bonds may be left out.", "The remaining notes are on the crystal's structure and ground state.", "The gap in r²SCAN is typically 20 to 30% too narrow, by our tests."], "caution": "Some of these results are doubtful; see the notes after them.", "structure": {"cell": {"a": 9.836}, "sites": [["Sc", "8a", 0, 0, 0], ["Sc", "24d", 0.2859, 0, 0.25], ["O", "48e", 0.0955, 0.1415, 0.6312]], "relaxed_in": "r²SCAN", "starting_structure": "a measured one from the Crystallography Open Database"}, "values": {"host_band_gap_eV": 5.72, "stable_charges": [4, 3, 2, 1, 0], "further_charges_may_be_stable": true, "transition_levels": [{"charges": "+4/+3", "above_valence_band_eV": 0.26, "below_conduction_band_eV": 5.45}, {"charges": "+3/+2", "above_valence_band_eV": 1.5, "below_conduction_band_eV": 4.21}, {"charges": "+2/+1", "above_valence_band_eV": 3.01, "below_conduction_band_eV": 2.7}, {"charges": "+1/0", "above_valence_band_eV": 5.37, "below_conduction_band_eV": 0.34}], "capture_of_a_carrier": {"charge_before": 1, "captures": "hole", "zero_phonon_line_eV": 3.01, "relaxation_energy_eV": 0.93, "mean_phonon_energy_meV": 70, "huang_rhys_factor": 13.2, "classical_barrier_to_nonradiative_capture_eV": 1.17, "emission_peak_if_radiative_eV": 2.09, "emission_width_at_300_K_eV": 0.64}}, "ground_state": {"method": "r²SCAN", "program": "our DFT code", "energy_above_hull_meV_per_atom": 0, "magnetic_order": "none"}, "notes_on_the_results": {"notes": ["Charges from +4 to 0 were calculated, in a supercell of 80 atoms whose images lie 9.8 Å apart. There, at one mean-value k-point, away from Γ, VASP relaxed about 31 defect structures with PBEsol, and then, with r²SCAN, the best at each charge that the defect held. A relaxation stops, often at its first step in the second functional, once it is predicted to gain under 4 meV more in the first or 8 meV in the second, and that gain is counted. One that runs out of steps may have up to 50 meV left. The size correction (after Kumagai and Oba) uses a static permittivity of 15.6.", "VASP then relaxed the perfect cell and eight of the defect's structures in HSE06, on the same lattice. The perfect cell's atoms moved by up to 0.01 Å, which gained 0.01 eV, and the defect's structures were given the same moves beforehand. The valence-band top is the perfect cell's highest level, moved by r²SCAN's step from its k-point to the true top. The gap of 5.72 eV is HSE06's by our DFT code on r²SCAN's structure, plus the 0.02 eV by which relaxing widened it at the cell's k-point.", "With r²SCAN, VASP also relaxed the states that are stable or nearly so in a larger supercell, of 160 atoms whose images lie 13.9 Å apart, and corrected them likewise. That changed their energies by +0.16 eV at +4, +0.08 eV at +3, +0.02 eV at +2, −0.01 eV at +1 and +0.01 eV at 0. HSE06 wasn't run in that cell, and its energies at those charges are given the same changes.", "As the Fermi level rises through the gap, the defect's charge goes from +4 to +3, then +2, then +1, then 0. (+4/+3) lies 0.26 eV above the valence-band top and 5.45 eV below the conduction-band bottom. (+3/+2) lies 1.50 eV above the valence-band top and 4.21 eV below the conduction-band bottom. (+2/+1) lies 3.01 eV above the valence-band top and 2.70 eV below the conduction-band bottom. (+1/0) lies 5.37 eV above the valence-band top and 0.34 eV below the conduction-band bottom. No negative state was found to be stable in the gap.", "At a charge of +2, with four unpaired electrons and 89% of the atoms' spin on one Fe, it has 6 O at 2.08 to 2.11 Å. At a charge of +1, with three unpaired electrons and 88% of the atoms' spin on one Fe, it has 6 O at 2.16 Å and 6 Sc at 2.61 Å. At a charge of +3, with five unpaired electrons and 82% of the atoms' spin on one Fe, it has 6 O at 2.02 Å. At a charge of 0, with two unpaired electrons and 78% of the atoms' spin on one Fe, it has 6 O at 2.19 to 2.30 Å and 4 Sc at 2.33 to 2.49 Å. At a charge of +4, with two unpaired electrons and 95% of the atoms' spin on one Fe, it has 6 O at 1.90 Å.", "The defect's own relaxation in HSE06 gained 0.03 eV at +4, 0.02 eV at +3, 0.01 eV at +2, 0.01 eV at +1 and 0.01 eV at 0.", "At a charge of +1 the defect can capture a hole from the valence-band top, which frees 3.01 eV. The atoms then move, and give 0.93 eV to phonons, so the emission peaks at 2.09 eV. Of that relaxation, 0.35 eV is the correction for the cell's size, mostly for the ions' polarisation beyond it. The motion and its forces are only those within the cell. By the forces that set off that motion, the phonons' mean energy is 70 meV, and so the Huang–Rhys factor is 13. That makes the band 0.60 eV wide at half its height in the cold, and 0.64 eV at 300 K. The two states' parabolas cross 1.2 eV up, which is the classical barrier to capture without light. Any error in HSE06's gap passes into these energies. Stiff modes rule the phonons' mean energy, so the Huang–Rhys factor is a lower bound. This isn't the light of a transition within Fe's own d or f shells, which wasn't calculated. In our one test, HSE06 put the emission of C in GaN 0.6 eV too low.", "Where Fe has a partly filled d or f shell, its levels are less sure, since its starting structures and spins come from semilocal functionals, and a hybrid too can misplace such a shell. No run was made at a negative charge, since the search stops where PBEsol shows no level of the defect's own for more electrons, so such a state isn't ruled out. That near the valence-band top, and at so high a charge, (+4/+3) may not lie in the gap at all, given the error of the correction for the cell's size.", "HSE06 often makes so wide a gap too narrow, by a few tenths of an eV or, in the widest, by over 2 eV, so levels may lie further from one edge or both than is given, and one just inside the true gap may be missed.", "The highest spin of this Fe was run too, and in HSE06 it lies higher than the state that is given, by 0.16 eV at +4, in the first supercell. Another functional may put it lower.", "The remaining notes are on the crystal's structure and ground state.", "Only estimates put some other structures of this formula higher, so one may still be lower. They rest partly on a stored DFT result in ABINIT's r²SCAN, shifted by a fit to the scale of our DFT code's r²SCAN, and partly on a structure that a learned potential relaxed, and DFT didn't."]}, "run_times": {"this_property": ["Our DFT code, r²SCAN single point (40 atoms, 3×3×3 k-mesh): 9 s on 4 vCPUs (AMD EPYC).", "Our DFT code, HSE06 single point with band energies (40 atoms, 3×3×3 k-mesh, bands at 3 k-points): 2.1 min on 16 vCPUs (AMD EPYC).", "Our DFT code, r²SCAN single point with band energies (40 atoms, 4×4×4 k-mesh, bands at 4 k-points): 6 s on 16 vCPUs (AMD EPYC).", "Our DFT code, r²SCAN DFPT Γ-point phonons, permittivity and Born charges with their ground state (40 atoms, 3×3×3 k-mesh, further k-points of its own for the field's response): 77 s on 16 vCPUs (AMD EPYC).", "pydefect, finite-size charge corrections, 47 runs: 2 to 4 s each on 4 vCPUs, summing to 1.9 min.", "Its runs, timed or not, include those on the perfect crystal, and the semilocal search for the defect's structures."]}}